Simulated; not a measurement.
{"formula": "Sr2YbMoO6", "space_group": "P2_1/c", "property": "infrared spectrum", "method": {"name": "PBEsol+U (U = 4.38 eV on Mo and 5.4 eV on Yb), from the harmonic vibrations at Γ and the Born charges", "program": "dft", "known_error": "In our tests of r²SCAN on 200 measured infrared and Raman lines of 41 crystals, half of the frequencies were within 1.6% and nine in ten within 7%, soft ones worst, but no intensity was compared with a measurement; none of those tests was on a magnet or was in PBEsol+U."}, "notes": ["By symmetry, the optical modes are 12Ag + 12Bg, seen in Raman spectra alone; and 17Au + 16Bu, seen in infrared spectra alone.", "Only a few kinds of bond are examined in naming a mode's motion, so it may also stretch others.", "The lines are at their harmonic, transverse frequencies. Stability away from Γ wasn't calculated. Intensities are areas, averaged over directions and for a mole of the formula as it's written. A relative one has the largest as 100, and is null where symmetry forbids the line. Brackets give the direction of the field that is absorbed. Only the main shares of the kinetic energy are given.", "The values leave out spin–orbit coupling.", "The remaining notes are on the crystal's structure and ground state.", "r²SCAN binds trivalent Yb too weakly, by about 0.6 eV for each Yb atom beyond its usual error, and divalent YbCl₂ by 0.4, in our tests against measurement. It also puts Yb's filled 4f levels too high, which narrows the gap of a compound of divalent Yb or closes it.", "Beside the open 4f shell of trivalent Ce, Eu or Yb, the gap in r²SCAN+U usually opens at the 4f levels, and was 4 to 8 times too narrow in our tests on five oxides.", "r²SCAN+U can choose the wrong magnetic order, or give one to a crystal that really has none."], "caution": "Some of these results are doubtful; see the notes after them.", "structure": {"cell": {"a": 5.761, "b": 5.788, "c": 9.974, "beta": 124.74}, "sites": [["Sr", "4e", 0.2569, 0.0343, 0.752], ["Yb", "2a", 0, 0, 0], ["Mo", "2d", 0.5, 0, 0.5], ["O", "4e", 0.1894, 0.0174, 0.2632], ["O", "4e", 0.2681, 0.694, 0.0354], ["O", "4e", 0.3421, 0.2229, 0.0401]], "relaxed_in": "r²SCAN+U (U = 2.7 eV on Mo)", "starting_structure": "a calculated one from the Open Quantum Materials Database"}, "values": {"infrared_active_lines": 33, "strongest_line_cm-1": 541, "its_intensity_km_per_mol": 1681, "total_intensity_km_per_mol": 11892, "highest_polar_longitudinal_frequency_cm-1": 695, "lines": [{"frequency_cm-1": 86, "symmetry": "Bu (⊥ b)", "relative_intensity": 3, "raman_active": false, "kinetic_energy": "Yb 47%, Sr 45%"}, {"frequency_cm-1": 87, "symmetry": "Au (∥ b)", "relative_intensity": 0, "raman_active": false, "kinetic_energy": "Yb 47%, Sr 37%"}, {"frequency_cm-1": 102, "symmetry": "Au (∥ b)", "relative_intensity": 4, "raman_active": false, "kinetic_energy": "Sr 75%"}, {"frequency_cm-1": 102, "symmetry": "Ag", "relative_intensity": null, "raman_active": true, "kinetic_energy": "Sr 90%"}, {"frequency_cm-1": 104, "symmetry": "Ag", "relative_intensity": null, "raman_active": true, "kinetic_energy": "Sr 50%, O 50%"}, {"frequency_cm-1": 106, "symmetry": "Bu (⊥ b)", "relative_intensity": 0, "raman_active": false, "kinetic_energy": "Sr 32%, Mo 31%, Yb 22%"}, {"frequency_cm-1": 109, "symmetry": "Au (∥ b)", "relative_intensity": 2, "raman_active": false, "kinetic_energy": "Yb 41%, Sr 35%, Mo 17%"}, {"frequency_cm-1": 112, "symmetry": "Bg", "relative_intensity": null, "raman_active": true, "kinetic_energy": "Sr 93%"}, {"frequency_cm-1": 121, "symmetry": "Bu (⊥ b)", "relative_intensity": 15, "raman_active": false, "kinetic_energy": "Sr 54%, O 24%, Yb 17%"}, {"frequency_cm-1": 121, "symmetry": "Au (∥ b)", "relative_intensity": 3, "raman_active": false, "kinetic_energy": "Yb 51%, Sr 26%, Mo 17%"}, {"frequency_cm-1": 128, "symmetry": "Ag", "relative_intensity": null, "raman_active": true, "kinetic_energy": "Sr 93%"}, {"frequency_cm-1": 138, "symmetry": "Au (∥ b)", "relative_intensity": 2, "raman_active": false, "kinetic_energy": "Sr 58%, Yb 33%"}, {"frequency_cm-1": 139, "symmetry": "Bg", "relative_intensity": null, "raman_active": true, "kinetic_energy": "Sr 98%"}, {"frequency_cm-1": 139, "symmetry": "Bu (⊥ b)", "relative_intensity": 5, "raman_active": false, "kinetic_energy": "Sr 56%, Yb 23%"}, {"frequency_cm-1": 142, "symmetry": "Bg", "relative_intensity": null, "raman_active": true, "kinetic_energy": "O 87%", "motion": "turns MoO₆ groups"}, {"frequency_cm-1": 145, "symmetry": "Bg", "relative_intensity": null, "raman_active": true, "kinetic_energy": "Sr 84%, O 16%"}, {"frequency_cm-1": 159, "symmetry": "Bg", "relative_intensity": null, "raman_active": true, "kinetic_energy": "O 98%", "motion": "turns MoO₆ groups"}, {"frequency_cm-1": 170, "symmetry": "Au (∥ b)", "relative_intensity": 27, "raman_active": false, "kinetic_energy": "O 52%, Mo 23%, Yb 22%"}, {"frequency_cm-1": 171, "symmetry": "Ag", "relative_intensity": null, "raman_active": true, "kinetic_energy": "Sr 58%, O 42%"}, {"frequency_cm-1": 183, "symmetry": "Bu (⊥ b)", "relative_intensity": 57, "raman_active": false, "kinetic_energy": "O 50%, Yb 26%"}, {"frequency_cm-1": 188, "symmetry": "Au (∥ b)", "relative_intensity": 0, "raman_active": false, "kinetic_energy": "O 55%, Mo 19%, Yb 19%"}, {"frequency_cm-1": 188, "symmetry": "Bu (⊥ b)", "relative_intensity": 22, "raman_active": false, "kinetic_energy": "Yb 49%, O 35%"}, {"frequency_cm-1": 201, "symmetry": "Au (∥ b)", "relative_intensity": 24, "raman_active": false, "kinetic_energy": "O 48%, Yb 27%, Mo 19%"}, {"frequency_cm-1": 202, "symmetry": "Bu (⊥ b)", "relative_intensity": 14, "raman_active": false, "kinetic_energy": "O 35%, Yb 32%, Mo 25%"}, {"frequency_cm-1": 227, "symmetry": "Ag", "relative_intensity": null, "raman_active": true, "kinetic_energy": "O 97%", "motion": "turns MoO₆ groups"}, {"frequency_cm-1": 239, "symmetry": "Au (∥ b)", "relative_intensity": 6, "raman_active": false, "kinetic_energy": "O 78%, Mo 17%", "motion": "bends MoO₆ groups"}, {"frequency_cm-1": 240, "symmetry": "Bu (⊥ b)", "relative_intensity": 11, "raman_active": false, "kinetic_energy": "O 82%", "motion": "bends MoO₆ groups"}, {"frequency_cm-1": 250, "symmetry": "Au (∥ b)", "relative_intensity": 0, "raman_active": false, "kinetic_energy": "O 59%, Mo 24%"}, {"frequency_cm-1": 251, "symmetry": "Ag", "relative_intensity": null, "raman_active": true, "kinetic_energy": "O 97%", "motion": "turns MoO₆ groups"}, {"frequency_cm-1": 259, "symmetry": "Bu (⊥ b)", "relative_intensity": 5, "raman_active": false, "kinetic_energy": "O 68%, Mo 24%", "motion": "bends MoO₆ groups"}, {"frequency_cm-1": 275, "symmetry": "Bg", "relative_intensity": null, "raman_active": true, "kinetic_energy": "O 94%", "motion": "turns MoO₆ groups"}, {"frequency_cm-1": 285, "symmetry": "Au (∥ b)", "relative_intensity": 14, "raman_active": false, "kinetic_energy": "O 89%", "motion": "bends MoO₆ groups"}, {"frequency_cm-1": 286, "symmetry": "Ag", "relative_intensity": null, "raman_active": true, "kinetic_energy": "O 98%", "motion": "bends MoO₆ groups"}, {"frequency_cm-1": 309, "symmetry": "Bu (⊥ b)", "relative_intensity": 27, "raman_active": false, "kinetic_energy": "O 58%, Mo 36%", "motion": "bends MoO₆ groups"}, {"frequency_cm-1": 319, "symmetry": "Au (∥ b)", "relative_intensity": 42, "raman_active": false, "kinetic_energy": "Mo 54%, O 41%", "motion": "bends MoO₆ groups"}, {"frequency_cm-1": 326, "symmetry": "Bg", "relative_intensity": null, "raman_active": true, "kinetic_energy": "O 99%", "motion": "bends MoO₆ groups"}, {"frequency_cm-1": 333, "symmetry": "Bu (⊥ b)", "relative_intensity": 53, "raman_active": false, "kinetic_energy": "O 63%, Mo 33%", "motion": "bends MoO₆ groups"}, {"frequency_cm-1": 345, "symmetry": "Bu (⊥ b)", "relative_intensity": 47, "raman_active": false, "kinetic_energy": "O 66%, Mo 31%", "motion": "bends MoO₆ groups"}, {"frequency_cm-1": 365, "symmetry": "Bu (⊥ b)", "relative_intensity": 1, "raman_active": false, "kinetic_energy": "O 66%, Mo 27%", "motion": "bends MoO₆ groups"}, {"frequency_cm-1": 374, "symmetry": "Au (∥ b)", "relative_intensity": 0, "raman_active": false, "kinetic_energy": "O 68%, Mo 25%", "motion": "bends MoO₆ groups"}, {"frequency_cm-1": 374, "symmetry": "Bg", "relative_intensity": null, "raman_active": true, "kinetic_energy": "O 99%", "motion": "bends MoO₆ groups"}, {"frequency_cm-1": 387, "symmetry": "Ag", "relative_intensity": null, "raman_active": true, "kinetic_energy": "O 100%", "motion": "bends MoO₆ groups"}, {"frequency_cm-1": 391, "symmetry": "Ag", "relative_intensity": null, "raman_active": true, "kinetic_energy": "O 100%", "motion": "bends MoO₆ groups"}, {"frequency_cm-1": 415, "symmetry": "Bg", "relative_intensity": null, "raman_active": true, "kinetic_energy": "O 100%", "motion": "bends MoO₆ groups"}, {"frequency_cm-1": 425, "symmetry": "Au (∥ b)", "relative_intensity": 5, "raman_active": false, "kinetic_energy": "O 82%", "motion": "bends MoO₆ groups"}, {"frequency_cm-1": 509, "symmetry": "Bu (⊥ b)", "relative_intensity": 43, "raman_active": false, "kinetic_energy": "O 95%", "motion": "stretches Mo–O antisymmetrically"}, {"frequency_cm-1": 512, "symmetry": "Au (∥ b)", "relative_intensity": 47, "raman_active": false, "kinetic_energy": "O 93%", "motion": "stretches Mo–O antisymmetrically"}, {"frequency_cm-1": 515, "symmetry": "Ag", "relative_intensity": null, "raman_active": true, "kinetic_energy": "O 100%", "motion": "stretches Mo–O antisymmetrically"}, {"frequency_cm-1": 519, "symmetry": "Bu (⊥ b)", "relative_intensity": 69, "raman_active": false, "kinetic_energy": "O 95%", "motion": "stretches Mo–O antisymmetrically"}, {"frequency_cm-1": 523, "symmetry": "Au (∥ b)", "relative_intensity": 48, "raman_active": false, "kinetic_energy": "O 91%", "motion": "stretches Mo–O antisymmetrically"}, {"frequency_cm-1": 536, "symmetry": "Bg", "relative_intensity": null, "raman_active": true, "kinetic_energy": "O 100%", "motion": "stretches Mo–O antisymmetrically"}, {"frequency_cm-1": 540, "symmetry": "Au (∥ b)", "relative_intensity": 13, "raman_active": false, "kinetic_energy": "O 91%", "motion": "stretches Mo–O antisymmetrically"}, {"frequency_cm-1": 541, "symmetry": "Bu (⊥ b)", "relative_intensity": 100, "raman_active": false, "kinetic_energy": "O 93%", "motion": "stretches Mo–O antisymmetrically"}, {"frequency_cm-1": 575, "symmetry": "Ag", "relative_intensity": null, "raman_active": true, "kinetic_energy": "O 100%", "motion": "stretches Mo–O antisymmetrically"}, {"frequency_cm-1": 652, "symmetry": "Bg", "relative_intensity": null, "raman_active": true, "kinetic_energy": "O 99%", "motion": "stretches Mo–O antisymmetrically"}, {"frequency_cm-1": 730, "symmetry": "Bg", "relative_intensity": null, "raman_active": true, "kinetic_energy": "O 100%", "motion": "stretches Mo–O symmetrically"}, {"frequency_cm-1": 742, "symmetry": "Ag", "relative_intensity": null, "raman_active": true, "kinetic_energy": "O 100%", "motion": "stretches Mo–O symmetrically"}]}, "ground_state": {"method": "r²SCAN+U", "program": "dft", "energy_above_hull_meV_per_atom": 0, "magnetic_order": "ferrimagnetic"}, "notes_on_the_results": {"notes": ["In r²SCAN+U the gap is under 0.3 eV, so the crystal was relaxed again in PBEsol+U, with a U of 4.38 eV on Mo and 5.4 eV on Yb. These results are for that crystal, and the structure that is given is the one from which it began. The new cell is 1.5% smaller, and its gap on the k-mesh is 0.68 eV.", "The Born charges, as means over directions and each element's atoms, are 2.52 for Sr, 4.62 for Yb, 6.38 for Mo and −2.67 for O. A line's dipole needn't follow from the mean Born charges, since their principal values run from −4.78 to −1.52 for O.", "The remaining notes are on the crystal's structure and ground state.", "A further run with spin–orbit coupling ended with markedly other moments than the ground state's, which may or may not be the coupling's doing."]}, "run_times": {"this_property": ["PBEsol+U single point, with its SCF unconverged (20 atoms, 36 k-points, spin-polarised): 1.9 min on 4 vCPUs (Intel Xeon).", "PBEsol+U single point, 3 runs (20 atoms, spin-polarised): from 27 s (150 k-points) to 2.0 min (36 k-points) on 16 vCPUs, summing to 4.5 min.", "PBEsol+U single point, 3 runs (20 atoms, spin-polarised): from 27 s (24 k-points, light settings) to 59 s (36 k-points) on 4 vCPUs (Intel Xeon), summing to 1.9 min.", "PBEsol+U search for the lowest filling of the orbitals, 2 runs (20 atoms, spin-polarised, light settings): 32 s (12 k-points) and 4.9 min (8 k-points) on 4 vCPUs (Intel Xeon).", "PBEsol+U relaxation (20 atoms, 72 k-points, spin-polarised, 7 steps): 3.1 min on 16 vCPUs (Intel Xeon).", "PBEsol+U single point with band energies, 2 runs (20 atoms, 150 k-points, spin-polarised): 23 s (bands at 26 k-points) and 1.7 min (bands at 162 k-points) on 16 vCPUs.", "PBEsol+U DFPT Γ-point phonons, permittivity and Born charges with their ground state (20 atoms, 150 k-points, 600-point k-mesh for the field's response in a reduced basis, spin-polarised): 68 min on 32 vCPUs (Intel Xeon).", "Together these used 39 vCPU-hours."]}}